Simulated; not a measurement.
{"material": "amorphous W₇₁Ni₂₂Pt₇", "family": "amorphous metals", "design": {"base": "W", "second": "Ni", "second_percent": 22, "third": "Pt", "third_percent": 7, "fourth": null, "fourth_percent": 0}, "nominal_atomic_percent": {"Ni": 22.0, "Pt": 7.0, "W": 71.0}, "method": "One cell of this glass, which learned potentials quenched from the melt and DFT then relaxed. One cell's values scatter about the glass's. So fast a quench leaves more disorder than a real glass has, and the composition may really crystallise or unmix. VASP then calculated the cells in r²SCAN at one k-point, without spin. A cell counts as relaxed if no force is over 0.15 eV/Å. For the moduli, our DFT code relaxed the atoms of this cell further, to a tolerance of 0.01 eV/Å, in r²SCAN at one k-point, at VASP's volume and with spin treated as in VASP. No atom moved by more than 0.05 Å. Our DFT code then relaxed the atoms again under each of six strains, at ±1%. A cell gives no moduli if an atom then moves by over 0.15 Å. One k-point is coarse for a metal, so a finer mesh could move the moduli either way. The moduli are Voigt's averages, an upper bound. Neighbours are counted within the mean of their solid-angle shells, and their means are over the atoms. The mean bond length averages each kind of bond's median. The formation energy is from the elements' crystals and molecules, whose runs had their own cutoff and k-meshes, with no correction.", "check_against_measurements": {"summary": "Against measurements on amorphous metals, this method's mean error, and its root-mean-square error in a change, were: density 3% high and 9% (31 cases); Young's modulus 9% low and 17% (58 cases, and 2 with no value). Over amorphous materials of all sorts, they were 1% high and 2% for 50 bond lengths, and 1% high and 13% for 53 coordination numbers. No formation energy or thermal conductivity was compared. Magnetisations were compared almost only for alloys rich in Fe, Co and Ni. The spins start parallel, so a dilute alloy can keep a moment here and really be no ferromagnet, as Co₄₅Y₅₅ did, with 0.12 T. Moduli for which DFT relaxed the atoms under strain, as here, weren't compared with measurements. In those that were, a learned potential proposed how the atoms shift, which relaxes them less fully, and so gives stiffer values. So this record's method is probably further below measured moduli, on average, than that comparison shows.", "properties": {"density": {"bar": "missed, with an error in a change of 9%, against a bar of 5.5% and 80% for predicting no change", "least_change_taken_as_resolved": "10%"}, "Young's modulus": {"bar": "unchecked", "least_change_taken_as_resolved": "22%"}}}, "atoms_in_the_cell": {"Ni": 22, "Pt": 7, "W": 71}, "density_g_per_cm3": 17.403, "youngs_modulus_gpa": 167.108, "mean_coordination": 12.5, "mean_bond_length_angstrom": 2.789, "formation_energy_ev_per_atom": 0.264, "bulk_modulus_gpa": 276.998, "shear_modulus_gpa": 59.705, "failures": [], "structure_from_the_learned_potential": {"cubic_cell_side_angstrom": 11.451, "positions_angstrom": {"Ni": [[8.743, 9.528, 3.572], [5.832, 3.948, 10.129], [9.395, 3.073, 4.179], [1.447, 5.165, 7.686], [4.191, 10.645, 4.832], [11.323, 5.982, 9.639], [7.004, 8.172, 0.309], [8.879, 9.424, 10.652], [1.658, 7.064, 3.028], [0.148, 3.826, 5.84], [7.764, 7.534, 9.605], [3.569, 0.542, 7.459], [8.795, 2.259, 8.595], [6.887, 3.734, 7.746], [2.854, 7.523, 0.707], [7.837, 8.912, 7.546], [6.775, 11.16, 4.238], [4.892, 4.471, 3.738], [7.965, 8.078, 5.103], [2.29, 6.257, 9.848], [11.254, 0.933, 8.284], [2.955, 1.631, 5.29]], "Pt": [[9.915, 5.424, 2.045], [0.884, 5.863, 0.678], [10.498, 5.966, 7.27], [3.946, 2.258, 9.635], [3.085, 2.695, 3.11], [9.136, 3.765, 6.618], [10.994, 10.711, 10.297]], "W": [[9.294, 0.519, 3.332], [4.751, 2.642, 6.85], [10.713, 7.639, 3.33], [3.587, 4.567, 11.412], [2.399, 10.444, 0.302], [0.987, 6.302, 5.413], [4.794, 0.004, 2.315], [8.108, 7.383, 2.371], [11.161, 10.457, 4.144], [0.129, 0.443, 1.329], [1.531, 1.22, 10.121], [6.129, 6.022, 8.618], [8.652, 10.558, 5.835], [9.394, 5.67, 4.717], [3.785, 4.561, 8.463], [3.005, 5.249, 2.422], [5.944, 8.896, 3.385], [6.04, 10.955, 7.172], [10.859, 10.167, 7.225], [1.461, 3.853, 10.113], [5.329, 3.312, 1.493], [1.009, 7.763, 7.908], [7.236, 1.806, 2.533], [1.419, 0.082, 6.109], [8.742, 5.052, 9.208], [1.934, 2.546, 7.515], [1.027, 3.016, 1.217], [7.283, 5.612, 0.016], [10.391, 1.348, 6.015], [9.921, 9.684, 1.406], [0.607, 8.247, 10.71], [9.863, 2.621, 1.808], [1.699, 8.91, 4.968], [4.898, 9.416, 0.458], [10.503, 1.957, 10.517], [6.796, 10.398, 10.127], [3.138, 1.577, 0.662], [9.995, 8.155, 8.819], [0.449, 1.907, 3.924], [7.854, 6.264, 6.801], [2.173, 11.375, 3.202], [7.592, 1.49, 6.134], [2.754, 4.26, 5.532], [3.454, 9.503, 6.976], [5.821, 1.082, 0.037], [5.315, 6.55, 1.872], [4.151, 11.026, 9.615], [5.195, 5.284, 6.245], [9.686, 7.142, 11.446], [7.269, 10.455, 1.687], [11.043, 3.521, 8.406], [10.269, 8.149, 5.794], [1.616, 10.412, 8.64], [8.717, 0.459, 0.222], [5.292, 1.71, 4.453], [0.898, 9.104, 1.905], [3.439, 6.946, 7.406], [6.466, 1.462, 8.857], [5.5, 8.633, 8.765], [3.431, 8.973, 2.726], [7.037, 3.774, 5.018], [6.589, 6.286, 4.254], [4.87, 6.739, 10.67], [5.717, 8.395, 6.055], [8.783, 11.297, 8.562], [3.868, 6.987, 4.54], [7.536, 4.493, 2.455], [0.523, 4.61, 3.38], [7.875, 2.954, 11.282], [10.218, 4.388, 11.184], [3.081, 8.567, 9.759]]}}, "structure_relaxed_by_dft": {"cubic_cell_side_angstrom": 11.444, "positions_angstrom": {"Ni": [[8.595, 9.259, 3.778], [5.657, 3.398, 10.161], [9.353, 2.955, 4.287], [1.43, 5.08, 7.642], [3.965, 10.925, 4.825], [11.416, 5.974, 9.63], [7.128, 8.154, 0.487], [8.946, 9.303, 10.718], [1.747, 7.027, 2.903], [0.112, 3.764, 5.78], [7.653, 7.464, 9.659], [3.752, 0.589, 7.159], [8.788, 2.221, 8.58], [6.949, 3.613, 7.808], [2.967, 7.553, 0.67], [8.016, 9.068, 7.805], [6.64, 10.977, 4.29], [5.066, 4.377, 3.798], [7.195, 8.623, 5.679], [2.388, 6.377, 9.692], [11.235, 1.025, 8.384], [2.887, 1.777, 5.266]], "Pt": [[10.152, 5.312, 2.09], [0.966, 5.936, 0.592], [10.558, 5.989, 7.25], [3.763, 1.9, 9.412], [3.061, 2.728, 3.076], [9.154, 3.807, 6.699], [10.97, 10.671, 10.224]], "W": [[9.158, 0.386, 3.425], [4.821, 2.76, 6.781], [10.784, 7.597, 3.429], [3.957, 5.01, 11.142], [2.441, 10.601, 0.424], [1.014, 6.336, 5.435], [4.714, 0.194, 2.325], [8.294, 7.147, 2.38], [11.114, 10.4, 4.206], [11.325, 0.336, 1.42], [1.356, 1.283, 10.649], [6.045, 5.566, 8.933], [8.726, 10.613, 5.911], [9.489, 5.611, 4.758], [3.669, 4.426, 8.391], [3.125, 5.109, 2.089], [6.006, 8.769, 3.152], [6.079, 10.785, 6.932], [11.126, 10.095, 7.313], [1.625, 3.934, 10.191], [5.437, 3.375, 1.445], [0.996, 7.861, 7.909], [7.197, 1.774, 2.567], [1.378, 0.161, 6.023], [8.821, 5.129, 9.17], [1.89, 2.43, 7.567], [0.824, 3.023, 1.315], [7.125, 5.517, 11.397], [10.375, 1.316, 6.083], [9.815, 9.56, 1.557], [0.643, 8.306, 10.71], [9.715, 2.545, 1.873], [1.713, 8.865, 4.944], [4.919, 9.523, 0.564], [10.333, 1.979, 10.549], [6.812, 10.014, 10.015], [3.341, 2.153, 0.544], [9.958, 8.004, 8.832], [0.337, 1.908, 3.818], [7.875, 6.544, 6.96], [2.083, 11.387, 3.189], [7.617, 1.518, 5.936], [2.809, 4.264, 5.579], [3.15, 9.646, 7.065], [5.764, 0.906, 0.003], [5.454, 6.408, 1.891], [4.526, 10.815, 9.35], [5.283, 5.529, 6.366], [9.698, 7.035, 11.409], [7.266, 10.448, 1.736], [11.095, 3.552, 8.499], [10.07, 8.215, 5.853], [1.877, 10.966, 8.805], [8.629, 0.364, 0.171], [5.244, 1.728, 4.475], [0.906, 9.092, 1.878], [3.324, 6.92, 7.278], [6.466, 1.233, 8.77], [5.637, 8.278, 7.989], [3.422, 9.028, 2.755], [7.11, 3.93, 5.1], [6.77, 6.444, 4.382], [5.144, 7.373, 10.529], [4.774, 8.626, 5.411], [8.826, 11.28, 8.596], [3.703, 6.519, 4.325], [7.637, 4.458, 2.511], [0.786, 4.689, 3.443], [7.83, 2.906, 11.296], [10.191, 4.413, 11.17], [3.072, 8.763, 9.762]]}}, "run_times": ["tight r²SCAN relaxation in our DFT code, 5 runs (100 atoms): 43 to 119 s each on 16 vCPUs (AMD EPYC, Intel Xeon).", "r²SCAN relaxations in our DFT code at a strain of each sign, 25 runs (100 atoms): 80 to 263 s each on 16 vCPUs (AMD EPYC, Intel Xeon)."]}